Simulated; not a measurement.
{"formula": "NaF", "space_group": "Fm-3m", "property": "the elastic constants, and the bulk, shear and Young's moduli", "method": {"name": "small strains, starting from the crystal as relaxed in optB86b-vdW", "program": "VASP 6.6.1", "run_in": "optB86b-vdW", "as_run": ["VASP strained the relaxed crystal, in optB86b-vdW."], "in_general": "The cell is strained slightly along each independent direction, its atoms are relaxed, and the elastic constants are read from the stresses, in the ground state's own method and magnetic order. The moduli are Hill's means for a dense polycrystal at 0 K. They say how a perfect crystal gives at first, and nothing of when it yields or breaks. Our DFT code, VASP or ABINIT gives the forces and stresses, and our own scripts fit the constants to them. Outside our DFT code they also relax the atoms, and they correct VASP's stress for its cutoff."}, "notes": ["VASP strained the relaxed crystal, in optB86b-vdW."], "values": {"bulk_modulus_in_GPa": 48, "shear_modulus_in_GPa": 33, "Young's_modulus_in_GPa": 80}, "structure": {"cell": {"a": 4.65}, "sites": [["Na", "4a", 0, 0, 0], ["F", "4b", 0.5, 0.5, 0.5]], "relaxed_in": "optB86b-vdW", "starting_structure": "a measured one from the Crystallography Open Database"}, "notes_on_the_results": {"notes": ["Elastic constants in GPa (atoms relaxed under strains of about 1%): C₁₁ = 106, C₁₂ = 19.3, C₄₄ = 27.3.", "A polycrystal, by Hill's mean: bulk modulus 48.0 GPa, shear modulus 32.8 GPa, Young's modulus 80.2 GPa, Poisson's ratio 0.22."]}, "run_times": {"this_calculation": ["The learned potential PET-OMat, finite-difference Hessian to precondition DFT's relaxation, 2 runs (2 atoms): 1 s each on 4 vCPUs (AMD EPYC).", "VASP, optB86b-vdW relaxation in a fixed cell for the elastic constants, 2 runs (2 atoms, 9×9×9 k-mesh, 1 step): 14 to 15 s each on 16 vCPUs (AMD EPYC).", "Together these used 7.9 vCPU-minutes."]}}